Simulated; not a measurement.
{"film": "amorphous In–Ga–Zn oxide (In:Ga:Zn = 2:1:2)", "defect": "one added H", "series": "Added H atoms in amorphous In–Ga–Zn oxide (In:Ga:Zn = 2:1:2), from site to site", "method": "Plane-wave PAW DFT in our DFT code, at the one k-point (¼, ¼, ¼) and at the film's own fixed lattice. r²SCAN found the structures, with the middle of a smooth cutoff at 330 eV in the searches and then at 540 eV. HSE06, DD-PBE0 and HISS are single points at those structures, at 510 eV. DD-PBE0 has 1/ε∞ = 0.265 of exact exchange, by the film's calculated ε∞, and HISS is a double range-separated hybrid. An even number of electrons was relaxed without spin, and then tested for a lower magnetic state in r²SCAN, but in the hybrids only at saddles with a narrow gap. \"HSE06, relaxed\" is no single point, but has each structure converged again in HSE06. At each charge DFT relaxed starting structures about the site, and for a full shell that stayed there a learned potential proposed more. The lowest form at the site was taken, which needn't be the lowest in the cell. Where hops were searched, it then settled, step by step, into any lower minimum that it reaches with its electrons kept, either over less than 0.2 eV or, if that minimum is no hop away, by a way no higher than its lowest hop. Values are for the settled form unless they say otherwise. H was searched throughout one sphere, of radius 3.5 Å about an O, so its forms lie at different places. At +1 it's a hydroxyl. At −1 it was searched as H⁻ on metal, and separately as a hydroxyl beside two electrons that metals trap within 4.2 Å of the H, and a level takes the lower of those in each method unless it says otherwise. That second search mostly began by drawing two metals together as the O between them made way. It had no learned potential, hops or settling, so how fast its form arises is unknown, and charge 0 wasn't started from it. A formation energy has the Fermi level at the conduction edge, counts O from ½O₂ and H from ½H₂ at rest, and has Kumagai and Oba's correction for a charge's images. A level (q/q′) is the Fermi level at which those charges tie. Levels are counted from the same method's conduction edge in the perfect cell, with its atoms at rest, so a negative one is in the gap and a positive one in the band. That edge is at Γ, from a 2×2×2 mesh. Electrons that spread over more than a quarter of the atoms are the band's, and give no value. Atoms' shares and charges, lengths and harmonic wavenumbers are r²SCAN's. A free energy adds the ideal gas and three modes for each atom that comes or goes, and no other change in the film's vibrations or edges. To see whether the glass itself had relaxed, each full shell's form was undone, with any missing O put back in the best of up to 25 holes. A form one hop away wasn't, and may include such a gain. It's the end of one of the lowest few hops, and others may end lower. In, Ga and Zn count as bonded to O within 2.65, 2.35 and 2.5 Å, and to H within 2.45, 2.2 and 2.25. A bond to O is broken or made if it passes that by 0.15 Å on both sides. Coordinates are in Å from the O, the vacant site, the H or the middle of two H.", "film's_making": "The film is modelled by 7 cubic, periodic and stoichiometric cells of 161 atoms, with no surface and no hydrogen of their own. A learned potential cooled each from a melt, at 10 K/ps from 1,900 to 700 K, at no pressure. 1 more of this film's cells was dropped for beginning to crystallise. r²SCAN relaxed the cells to zero pressure, though a cube keeps a shear stress of about 1 GPa, and aged them: it put a vacancy (neutral, and +2) or a proton at each O, or a hydride beside each metal atom, relaxed, undid that and relaxed again, and kept any form that was over 0.04 eV lower with no O–O or metal–metal bond. A wider search can still find lower ones. A sputtered or ALD film isn't made so, and its structure may differ.", "known_errors": "At 34 sites r²SCAN's search was repeated with twice the effort and another seed. Of their 60 forms, 49 kept their energy within 0.05 eV. Seven came out lower, by up to 0.4 eV (about 30% of r²SCAN's gap), and four higher, by up to 0.75. Forms in five compositions were relaxed again in cells eight times as large, in r²SCAN at the lower cutoff and with no new search. Some bare vacancies then gave their electrons to the band, and fell by 0.4 to 1.5 eV (30% of r²SCAN's gap or more), so the small cell can hold forms that a film wouldn't. They were all three neutral ones whose filled level lay within 0.3 eV of the conduction edge, three of 13 from there to 0.7, and seven of nine at +1 within 0.6, but none of 13 deeper forms. With electrons kept at the defect, 39 levels moved by 0.05 eV (root mean square; 4% of that gap), and 81 formation energies by 0.06, but 20 others, in which more than five atoms move over 0.5 Å, by 0.18 (15%). At the same structures, 16 r²SCAN levels differed in VASP by 0.04 eV, and 40 formation energies by 0.07 (root mean squares; 3 and 5% of the gap). From each method's conduction edge, 29 levels lay on average 0.57 eV higher in r²SCAN than in the RPA with G₀W₀'s edge, and 0.40 higher in HSE06 (19 and 14% of G₀W₀'s gap). DD-PBE0's and HISS's differed from the RPA's by 2 and 5% of it (root mean squares), though their gaps are 17% wider. Those tests were made before the hydroxyl was searched at −1. With about twice the starts its energy stayed within 0.05 eV at 17 of 24 sites, fell at six, by up to 0.3 eV (about 25% of r²SCAN's gap), and rose at one, by 0.4. A site then also starts from the whole cell's other minima, which lowered about one in eight, by a median of 0.3 eV and up to 1.2. Others may be missed by as much. In cells eight times as large, 20 forms with two electrons trapped beside one H were relaxed again too. Five of the nine whose filled level lay over r²SCAN's conduction edge or within 0.3 eV of it gave them to the band, but none of 11 deeper ones. With their electrons kept, their levels moved by 0.05 eV (root mean square; 3% of r²SCAN's gap). With the hydroxyl, 13 r²SCAN levels differed in VASP by 0.02 eV (2% of the gap), and 11 lay on average 0.57 eV over the RPA's, HSE06's 0.36 over, DD-PBE0's 0.04 under and HISS's 0.06 over (19, 12, 1 and 2% of G₀W₀'s gap). The correction for images puts its whole charge at the H, which by a model of two point charges lowers its level by about 0.02 eV.", "lab_check": "We found no measured thermodynamic level or formation energy of this defect in an amorphous film, so those and their trends with composition are unchecked. r²SCAN and HSE06 make H a shallow donor in crystalline ZnO, In₂O₃ and β-Ga₂O₃, as H or muonium is observed to be, while DD-PBE0 and HISS put its (+1/−1) level 0.3 eV under β-Ga₂O₃'s conduction edge. In dense amorphous InGaZnO₄ each method makes the lowest H⁺ stabler than the lowest H⁻ up to the conduction edge, in all eight cells, and in HSE06 no neutral atom was stable at any of 58 sites, as measured carriers and muons imply. A hydroxyl beside two trapped electrons, which was searched after that check, is stabler than the cell's lowest H⁺ at the edge in one of them in DD-PBE0 and HISS, and in none in r²SCAN or HSE06. With no bar set, H⁻'s filled level there (at the 50 or so sites where it stood out from the valence band) was on average 27% shallower in HSE06 than a measured state that grows with H but may be OH's, and 3 to 6% deeper in HISS and DD-PBE0. Five of hydrogen's harmonic wavenumbers in crystalline ZnO and In₂O₃ were 5.3% from measured ones in r²SCAN (root mean square, with the stretches' anharmonicity taken out), which just misses our bar of 5%. HSE06's gap of amorphous InGaZnO₄ is 21% under measured ones, and DD-PBE0's and HISS's are 8 to 9% over.", "cell": {"atoms": "In28 Ga14 Zn28 O91", "side_Å": 12.71, "film's_density_g/cm³": 6.03}, "site": "cell 2, site 93, an O that was chosen at random, apart from its cell's others", "cell's_gap_eV": {"r²SCAN": 1.16, "HSE06": 2.25, "DD-PBE0": 3.09, "HISS": 3.15, "HSE06, relaxed": 2.33}, "calculated_static_permittivity_in_the_correction": 13.2, "charges": [{"charge": "+1", "starting_structures": "58, of which 14 went to another place or bonding", "hydrogen_is": "a hydroxyl", "hydrogen": [{"nearest_O_Å": 0.985, "next_O_Å": 1.74, "between_those_O_Å": 2.7, "nearest_O's_metals": "In at 2.08 Å (4 O), In at 2.15 Å (6 O)", "Bader_charge_e": 0.61}], "from_the_chosen_site_Å": 4.78, "film's_change": {"furthest_move": "O by 0.64 Å", "move_over_0.5_Å": "1 O, 1 In and 1 Zn", "bonds_broken": "1 In–O, 2 Ga–O and 1 Zn–O", "bonds_made": "1 In–O"}, "atoms_within_3.5_Å_xyz": "H 0.00 0.00 0.00; O -0.54 -0.69 -0.45; O 0.90 1.45 0.36; Ga 2.24 0.31 0.86; In -1.01 0.33 -2.19; O 1.75 -1.48 0.99; In 0.40 -2.62 -0.25; Zn -0.39 2.26 1.61; Zn -2.94 0.25 0.65; O -1.91 1.14 2.17; O -0.73 2.33 -1.99; O -2.83 0.88 -1.22; O 1.03 0.22 3.23; In 0.79 3.24 -0.80", "H's_wavenumbers_cm⁻¹": [3320, 1099, 834], "formation_energy_eV": {"r²SCAN": -1.44, "HSE06": -1.36, "DD-PBE0": -1.02, "HISS": -1.22, "HSE06, relaxed": -1.32}, "of_which_the_images'_correction_in_r²SCAN_eV": 0.11}, {"charge": "0", "searched_without": "any start from the hydroxyl beside trapped electrons, which with one electron may be a form too, and the lowest", "starting_structures": "2, of which 1 trapped their charge elsewhere in the film and 1 gave electrons to the conduction band", "no_form": "r²SCAN found none here, and the hybrids weren't tried."}, {"charge": "−1", "searched_as": "H⁻ on metal", "starting_structures": "45, of which 6 went to another place or bonding and 12 gave electrons to the conduction band", "hydrogen_is": "H on metal", "hydrogen": [{"nearest_O_Å": 2.551, "its_metals": "Zn at 1.63 Å (3 O), Ga at 1.78 Å (5 O)", "Bader_charge_e": -0.44}], "from_the_chosen_site_Å": 2.66, "film's_change": {"furthest_move": "O by 1.51 Å", "move_over_0.5_Å": "3 O and 1 In", "bonds_broken": "1 In–O and 1 Zn–O", "bonds_made": "3 In–O"}, "atoms_within_3.5_Å_xyz": "H 0.00 0.00 0.00; Zn 0.94 1.24 -0.47; Ga 0.03 -1.05 1.44; O 1.91 -1.50 0.77; O -0.71 -2.47 0.04; O 0.34 0.60 2.53; O -0.24 2.24 -1.83; O -2.16 1.87 0.68; In 1.14 -2.65 -0.93; O -1.70 -0.98 2.32; O 0.75 2.97 0.58; O 2.32 1.04 -1.94; O 0.62 -1.56 -2.81; O -2.45 0.23 -2.30; Zn 2.17 0.99 2.51; O 3.25 0.94 0.82; In -2.29 2.26 -1.36", "H's_wavenumbers_cm⁻¹": [1620, 946, 681], "formation_energy_eV": {"r²SCAN": 1.24, "HSE06": 1.15, "DD-PBE0": 0.78, "HISS": 0.77, "HSE06, relaxed": 1.1}, "of_which_the_images'_correction_in_r²SCAN_eV": 0.07, "to_add_for_a_free_energy_eV": {"for its H, against 0.05 bar of H₂": {"100 °C": 0.32}}}, {"charge": "−1", "searched_as": "a hydroxyl beside two trapped electrons", "starting_structures": "100, of which 52 gave electrons to the conduction band, 9 went to another place or bonding and 2 trapped their charge elsewhere in the film", "hydrogen_is": "a hydroxyl", "hydrogen": [{"nearest_O_Å": 0.991, "next_O_Å": 1.72, "between_those_O_Å": 2.67, "nearest_O's_metals": "Ga at 1.96 Å (5 O), In at 2.25 Å (6 O), In at 2.43 Å (5 O)", "Bader_charge_e": 0.6}], "trapped_electrons": {"of_the_highest_filled_level": "In with 5 O has 17% (and gains 0.56 e), In with 5 O has 16% (and gains 0.48 e)", "closest_of_those_metals": "In–In at 2.83 Å, against 3.32 in the perfect film"}, "from_the_chosen_site_Å": 2.89, "film's_change": {"furthest_move": "O by 1.34 Å", "move_over_0.5_Å": "2 O", "bonds_broken": "1 In–O and 1 Zn–O", "bonds_made": "2 In–O and 1 Zn–O"}, "atoms_within_3.5_Å_xyz": "H 0.00 0.00 0.00; O -0.94 -0.26 0.14; O 1.55 0.66 0.32; Ga -1.81 1.00 -1.08; In 0.14 -1.05 2.17; In 1.97 -1.73 0.12; O -0.46 1.33 -2.27; Zn 0.72 2.59 0.14; O 0.18 -2.20 -1.71; In -1.78 -2.13 -0.80; O -1.20 2.64 0.10; Ga 2.40 1.06 1.96; O -1.18 0.54 3.02; O -2.25 -0.60 -2.33; In -0.34 -0.61 -3.25; In 2.58 0.89 -1.95; O -3.32 1.00 -0.06", "H's_wavenumbers_cm⁻¹": [3181, 1218, 841], "trapped_electrons'_Kohn–Sham_level_eV": {"r²SCAN": -0.33, "HSE06": -0.96, "DD-PBE0": -1.73, "HISS": -1.52, "HSE06, relaxed": -1.07}, "formation_energy_eV": {"r²SCAN": 0.88, "HSE06": 0.78, "DD-PBE0": 0.44, "HISS": 0.72, "HSE06, relaxed": 0.69}, "of_which_the_images'_correction_in_r²SCAN_eV": 0.1, "relaxed_at_+1,_in_r²SCAN_at_the_lower_cutoff": {"over_the_form_given_at_+1_eV": 0.92, "film's_furthest_atom_from_its_first_place_Å": 0.44}}], "level_(+1/−1)_from_the_conduction_edge_eV": {"r²SCAN": 1.16, "HSE06": 1.07, "DD-PBE0": 0.73, "HISS": 0.97, "HSE06, relaxed": 1.01}, "that_level_with_each_form_at_−1_eV": {"searched as H⁻ on metal": {"r²SCAN": 1.34, "HSE06": 1.25, "DD-PBE0": 0.9, "HISS": 0.99, "HSE06, relaxed": 1.21}, "searched as a hydroxyl beside two trapped electrons": {"r²SCAN": 1.16, "HSE06": 1.07, "DD-PBE0": 0.73, "HISS": 0.97, "HSE06, relaxed": 1.01}}, "stable_charge_at_the_conduction_edge,_before_any_hop": {"r²SCAN": "+1", "HSE06": "+1", "DD-PBE0": "+1", "HISS": "+1", "HSE06, relaxed": "+1"}, "those_methods_agree_on_it": true, "notes": ["At charge +1, it settled outside the places or the bonding that were searched, and the values are for where it went.", "In the first form at −1, the film doesn't go back once the defect is undone, but in r²SCAN stays 0.62 eV over where it began."], "note_on_the_runs": "A run of rough relaxations has up to four, with the time of all and the steps of the longest.", "run_times": ["rough r²SCAN relaxations of a search, in our DFT code, 33 runs (161 to 162 atoms): 48 to 502 s each on 8 vCPUs (AMD EPYC, Intel Xeon).", "relaxations with a learned potential, and not DFT, 2 runs (162 atoms): 5 to 7 s each on one shared H100.", "r²SCAN relaxation and single point, in our DFT code, 4 runs (161 to 162 atoms): 150 to 220 s each on 8 vCPUs (AMD EPYC).", "single points in HSE06, DD-PBE0, HISS, with the search for lower states, in our DFT code, 3 runs (161 to 162 atoms): 35 to 43 s each on one H200.", "HSE06 relaxation and single point, in our DFT code, 3 runs (161 to 162 atoms): 20 to 22 s each on one H200.", "r²SCAN force constants by finite differences, in our DFT code, 3 runs (162 atoms): 149 to 497 s each on 8 vCPUs (AMD EPYC, Intel Xeon).", "the molecule H₂ in each method, in our DFT code (2 atoms): 104 s on one H200.", "rough r²SCAN relaxations of a search, in our DFT code, 27 runs (161 to 162 atoms): 105 to 2,467 s each on 4 vCPUs (AMD EPYC, Intel Xeon).", "single points in HSE06, DD-PBE0, HISS, with the search for lower states, in our DFT code (162 atoms): 41 s on one H100.", "HSE06 relaxation and single point, in our DFT code (162 atoms): 32 s on one H100.", "r²SCAN relaxation and single point, in our DFT code (161 atoms): 11 s on one H200.", "single points in r²SCAN, HSE06, DD-PBE0, HISS, with the search for lower states, in our DFT code (161 atoms): 107 s on one H200.", "single points in HSE06, with the search for lower states, in our DFT code (161 atoms): 33 s on one H200."]}